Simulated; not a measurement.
{"series": "O K edges: perfect cells of amorphous In–Ga–Zn oxide (In:Ga:Zn = 1:4:1)", "what_changes": "the cell, or the atom", "about": "These values are gathered from the members' own records, and the series may have further members that aren't given here. A pair of members is compared in the methods that have both. The methods disagree on it if two put it in opposite orders, each by more than any stated margin, and it's otherwise too close to tell if one is within that margin. Signs are counted likewise. A percentage is null where the mean size is within the margin. Agreement between methods doesn't show that they're right.", "quantities": [{"quantity": "the edge of an O drawn at random, in eV", "methods_and_checks": ["Plane-wave PAW DFT in VASP 6.6.1, with the potentials In_d, Ga_d_GW, Zn, O and H, at 450 eV, in a periodic amorphous cell of about 72 metal atoms, made self-consistent at the one k-point (¼, ¼, ¼). Each run begins with a rough one in PBEsol, which in a charged cell gives a BRMIX warning, as it starts from neutral atoms. Every run is a single point at a structure that r²SCAN relaxed in our DFT code, in a cell that a learned potential had quenched. The O K edge is the absorption of X-rays by one O's 1s electron, in the dipole approximation, as the mean of three polarisations. The cell is made self-consistent, without spin, with a whole 1s electron or half of one taken from that O and from the cell, in the meta-GGA r²SCAN or LAK. With that density held, the empty levels are found at four special k-points. A line's energy is its level, plus the cost in total energy of the whole hole in the same functional, plus one constant for each method, which puts crystalline ZnO's highest peak at 537.6 eV, the median of seven published spectra, which span 1.1 eV. Lines are Gaussians, 1 eV wide at half height, and there are no vibrations or excitations of a second electron. Everything is for 528 to 548 eV. The edge is where the cross-section first reaches 0.25 Mb, the mean energy is weighted by it, and a peak is a maximum that stands out by 3% of the highest. An initial-state shift is the depth of r²SCAN's 1s level with no hole, less the mean in the perfect cell. The O were drawn at random. In, Ga and Zn count as bonded to O within 2.65, 2.35 and 2.5 Å, and to H within 2.45, 2.2 and 2.25, and H to O within 1.3. At three sites in r²SCAN with a whole hole, a 3×3×3 mesh in place of the four k-points changed the cross-section by 1% on average, and moved the edge and peaks by at most 0.1 eV, though a faint peak can come or go. No larger cell was tried, and no second code has repeated a spectrum. Six measured peaks of crystalline β-Ga₂O₃, In₂O₃ and Mg(OH)₂ were compared with our nearest ones. On the scale that we had fixed beforehand, from the highest peaks of ZnO and MgO, r²SCAN's with a whole hole were 1.0 eV off on average, or 30% of the peaks' spacing, which misses our bar of 15%. That matched different peaks of MgO, so after seeing the spectra we set the scale here on ZnO alone. On it the miss is 0.5 eV (15%) with a whole hole in either functional, which is no fresh test. Half a hole does as well on the oxides, but gives no separate first peak in the hydroxide. The heights weren't checked, and we found no measured spectrum of a film like these or of a defect."], "members": [{"member": "cell 1, O 100 (Ga3)", "r²SCAN, whole hole": 533.01, "r²SCAN, half a hole": 533.03, "LAK, whole hole": 532.96}, {"member": "cell 1, O 126 (Ga2Zn)", "r²SCAN, whole hole": 532.45, "r²SCAN, half a hole": 532.57, "LAK, whole hole": 532.41}, {"member": "cell 1, O 133 (Ga2Zn)", "r²SCAN, whole hole": 532.72, "r²SCAN, half a hole": 532.79, "LAK, whole hole": 532.7}, {"member": "cell 1, O 134 (InGa2)", "r²SCAN, whole hole": 532.88, "r²SCAN, half a hole": 532.84, "LAK, whole hole": 532.88}, {"member": "cell 1, O 143 (In2Ga)", "r²SCAN, whole hole": 532.0, "r²SCAN, half a hole": 531.92, "LAK, whole hole": 531.98}, {"member": "cell 1, O 160 (Ga3)", "r²SCAN, whole hole": 532.46, "r²SCAN, half a hole": 532.47, "LAK, whole hole": 532.45}, {"member": "cell 1, O 165 (Ga3Zn)", "r²SCAN, whole hole": 533.0, "r²SCAN, half a hole": 532.98, "LAK, whole hole": 532.87}, {"member": "cell 1, O 82 (Ga2Zn)", "r²SCAN, whole hole": 533.22, "r²SCAN, half a hole": 533.45, "LAK, whole hole": 533.23}, {"member": "cell 2, O 127 (Ga3)", "r²SCAN, whole hole": 532.29, "r²SCAN, half a hole": 532.44, "LAK, whole hole": 532.18}, {"member": "cell 2, O 136 (Ga3)", "r²SCAN, whole hole": 533.0, "r²SCAN, half a hole": 533.21, "LAK, whole hole": 532.95}, {"member": "cell 2, O 159 (Ga3)", "r²SCAN, whole hole": 532.77, "r²SCAN, half a hole": 532.86, "LAK, whole hole": 532.77}, {"member": "cell 2, O 164 (Ga3)", "r²SCAN, whole hole": 532.45, "r²SCAN, half a hole": 532.52, "LAK, whole hole": 532.41}, {"member": "cell 2, O 165 (InGa2)", "r²SCAN, whole hole": 531.97, "r²SCAN, half a hole": 531.97, "LAK, whole hole": 531.98}, {"member": "cell 2, O 166 (Ga3)", "r²SCAN, whole hole": 533.13, "r²SCAN, half a hole": 533.22, "LAK, whole hole": 533.08}, {"member": "cell 2, O 170 (Ga4)", "r²SCAN, whole hole": 533.06, "r²SCAN, half a hole": 533.09, "LAK, whole hole": 533.04}, {"member": "cell 2, O 87 (InGa2)", "r²SCAN, whole hole": 532.56, "r²SCAN, half a hole": 532.48, "LAK, whole hole": 532.54}, {"member": "cell 3, O 112 (InGa2)", "r²SCAN, whole hole": 532.05, "r²SCAN, half a hole": 531.99, "LAK, whole hole": 532.04}, {"member": "cell 3, O 116 (Ga3)", "r²SCAN, whole hole": 532.65, "r²SCAN, half a hole": 532.74, "LAK, whole hole": 532.65}, {"member": "cell 3, O 124 (InGa2Zn)", "r²SCAN, whole hole": 532.93, "r²SCAN, half a hole": 532.98, "LAK, whole hole": 532.88}, {"member": "cell 3, O 160 (Ga2Zn)", "r²SCAN, whole hole": 532.51, "r²SCAN, half a hole": 532.7, "LAK, whole hole": 532.42}, {"member": "cell 3, O 172 (InGa2)", "r²SCAN, whole hole": 532.25, "r²SCAN, half a hole": 532.24, "LAK, whole hole": 532.17}, {"member": "cell 3, O 173 (Ga3)", "r²SCAN, whole hole": 532.54, "r²SCAN, half a hole": 532.64, "LAK, whole hole": 532.52}, {"member": "cell 3, O 74 (InGaZn)", "r²SCAN, whole hole": 531.99, "r²SCAN, half a hole": 531.92, "LAK, whole hole": 531.92}, {"member": "cell 3, O 87 (InGaZn2)", "r²SCAN, whole hole": 532.03, "r²SCAN, half a hole": 531.83, "LAK, whole hole": 531.94}, {"member": "cell 4, O 114 (InGaZn)", "r²SCAN, whole hole": 531.95, "r²SCAN, half a hole": 531.86, "LAK, whole hole": 531.87}, {"member": "cell 4, O 129 (Ga2Zn)", "r²SCAN, whole hole": 532.72, "r²SCAN, half a hole": 532.83, "LAK, whole hole": 532.64}, {"member": "cell 4, O 130 (InGaZn)", "r²SCAN, whole hole": 531.71, "r²SCAN, half a hole": 531.64, "LAK, whole hole": 531.7}, {"member": "cell 4, O 142 (InGaZn)", "r²SCAN, whole hole": 532.18, "r²SCAN, half a hole": 532.21, "LAK, whole hole": 532.09}, {"member": "cell 4, O 143 (InGa2)", "r²SCAN, whole hole": 532.36, "r²SCAN, half a hole": 532.25, "LAK, whole hole": 532.32}, {"member": "cell 4, O 148 (Ga2Zn)", "r²SCAN, whole hole": 532.73, "r²SCAN, half a hole": 532.75, "LAK, whole hole": 532.7}, {"member": "cell 4, O 75 (Ga3)", "r²SCAN, whole hole": 532.89, "r²SCAN, half a hole": 533.18, "LAK, whole hole": 532.84}, {"member": "cell 4, O 86 (InZn3)", "r²SCAN, whole hole": 531.93, "r²SCAN, half a hole": 531.7, "LAK, whole hole": 531.82}, {"member": "cell 5, O 108 (Ga2Zn)", "r²SCAN, whole hole": 532.46, "r²SCAN, half a hole": 532.6, "LAK, whole hole": 532.4}, {"member": "cell 5, O 114 (InGa2)", "r²SCAN, whole hole": 532.3, "r²SCAN, half a hole": 532.46, "LAK, whole hole": 532.3}, {"member": "cell 5, O 117 (In2Zn)", "r²SCAN, whole hole": 531.39, "r²SCAN, half a hole": 531.29, "LAK, whole hole": 531.34}, {"member": "cell 5, O 144 (GaZn2)", "r²SCAN, whole hole": 532.3, "r²SCAN, half a hole": 532.43, "LAK, whole hole": 532.22}, {"member": "cell 5, O 171 (InGa2Zn)", "r²SCAN, whole hole": 532.35, "r²SCAN, half a hole": 532.37, "LAK, whole hole": 532.34}, {"member": "cell 5, O 73 (InGa2Zn)", "r²SCAN, whole hole": 533.01, "r²SCAN, half a hole": 532.92, "LAK, whole hole": 532.94}, {"member": "cell 5, O 82 (InGa3)", "r²SCAN, whole hole": 533.15, "r²SCAN, half a hole": 533.57, "LAK, whole hole": 533.13}, {"member": "cell 5, O 93 (InGa2)", "r²SCAN, whole hole": 532.25, "r²SCAN, half a hole": 532.05, "LAK, whole hole": 532.22}, {"member": "cell 6, O 115 (Ga2)", "r²SCAN, whole hole": 532.29, "r²SCAN, half a hole": 532.48, "LAK, whole hole": 532.2}, {"member": "cell 6, O 117 (Ga3)", "r²SCAN, whole hole": 531.91, "r²SCAN, half a hole": 532.05, "LAK, whole hole": 531.81}, {"member": "cell 6, O 142 (InGa2)", "r²SCAN, whole hole": 532.39, "r²SCAN, half a hole": 532.49, "LAK, whole hole": 532.27}, {"member": "cell 6, O 145 (Ga3)", "r²SCAN, whole hole": 532.6, "r²SCAN, half a hole": 532.95, "LAK, whole hole": 532.51}, {"member": "cell 6, O 163 (Ga2Zn)", "r²SCAN, whole hole": 532.35, "r²SCAN, half a hole": 532.48, "LAK, whole hole": 532.23}, {"member": "cell 6, O 74 (Ga2Zn)", "r²SCAN, whole hole": 532.25, "r²SCAN, half a hole": 532.42, "LAK, whole hole": 532.22}, {"member": "cell 6, O 91 (InGa2)", "r²SCAN, whole hole": 532.55, "r²SCAN, half a hole": 532.35, "LAK, whole hole": 532.5}, {"member": "cell 6, O 92 (Ga2Zn)", "r²SCAN, whole hole": 532.57, "r²SCAN, half a hole": 532.59, "LAK, whole hole": 532.53}, {"member": "cell 7, O 101 (Ga2Zn)", "r²SCAN, whole hole": 532.45, "r²SCAN, half a hole": 532.51, "LAK, whole hole": 532.41}, {"member": "cell 7, O 122 (InGa2)", "r²SCAN, whole hole": 532.01, "r²SCAN, half a hole": 532.01, "LAK, whole hole": 531.95}, {"member": "cell 7, O 127 (Ga3)", "r²SCAN, whole hole": 533.18, "r²SCAN, half a hole": 533.54, "LAK, whole hole": 533.15}, {"member": "cell 7, O 137 (In2Ga)", "r²SCAN, whole hole": 531.85, "r²SCAN, half a hole": 531.73, "LAK, whole hole": 531.83}, {"member": "cell 7, O 150 (Ga3Zn)", "r²SCAN, whole hole": 532.49, "r²SCAN, half a hole": 532.49, "LAK, whole hole": 532.48}, {"member": "cell 7, O 165 (InGa2)", "r²SCAN, whole hole": 532.02, "r²SCAN, half a hole": 531.99, "LAK, whole hole": 531.99}, {"member": "cell 7, O 78 (InGa2)", "r²SCAN, whole hole": 532.28, "r²SCAN, half a hole": 532.26, "LAK, whole hole": 532.22}, {"member": "cell 7, O 80 (In2GaZn)", "r²SCAN, whole hole": 532.71, "r²SCAN, half a hole": 532.58, "LAK, whole hole": 532.67}, {"member": "cell 8, O 106 (InGa2)", "r²SCAN, whole hole": 532.6, "r²SCAN, half a hole": 532.47, "LAK, whole hole": 532.6}, {"member": "cell 8, O 137 (GaZn3)", "r²SCAN, whole hole": 532.42, "r²SCAN, half a hole": 532.48, "LAK, whole hole": 532.34}, {"member": "cell 8, O 159 (Ga2Zn)", "r²SCAN, whole hole": 532.23, "r²SCAN, half a hole": 532.42, "LAK, whole hole": 532.21}, {"member": "cell 8, O 85 (In2Ga2)", "r²SCAN, whole hole": 532.6, "r²SCAN, half a hole": 532.51, "LAK, whole hole": 532.6}, {"member": "cell 8, O 87 (Ga3Zn)", "r²SCAN, whole hole": 532.88, "r²SCAN, half a hole": 532.98, "LAK, whole hole": 532.85}, {"member": "cell 8, O 92 (Ga2Zn2)", "r²SCAN, whole hole": 532.75, "r²SCAN, half a hole": 532.69, "LAK, whole hole": 532.74}, {"member": "cell 8, O 94 (Ga3)", "r²SCAN, whole hole": 533.11, "r²SCAN, half a hole": 533.14, "LAK, whole hole": 533.05}, {"member": "cell 8, O 98 (InGa2)", "r²SCAN, whole hole": 532.38, "r²SCAN, half a hole": 532.54, "LAK, whole hole": 532.34}], "agreement": {"margin": 0.1, "all methods": {"on_each_member's_sign": {"agree": 64, "disagree": 0}, "on_each_pair's_order": {"agree": 1522, "disagree": 33, "too_close_to_tell": 461}}, "r²SCAN, half a hole against r²SCAN, whole hole": {"on_each_member's_sign": {"agree": 64, "disagree": 0}, "on_each_pair's_order": {"agree": 1557, "disagree": 20, "too_close_to_tell": 439}, "mean_difference": 0.0417, "mean_absolute_difference_as_percent_of_the_mean_size": 0.0, "mean_absolute_difference_in_changes_between_members_as_percent_of_their_mean_size": 33.8}, "LAK, whole hole against r²SCAN, whole hole": {"on_each_member's_sign": {"agree": 64, "disagree": 0}, "on_each_pair's_order": {"agree": 1685, "disagree": 0, "too_close_to_tell": 331}, "mean_difference": -0.0458, "mean_absolute_difference_as_percent_of_the_mean_size": 0.0, "mean_absolute_difference_in_changes_between_members_as_percent_of_their_mean_size": 8.9}}}, {"quantity": "the mean energy of an O drawn at random, in eV", "methods_and_checks": ["Plane-wave PAW DFT in VASP 6.6.1, with the potentials In_d, Ga_d_GW, Zn, O and H, at 450 eV, in a periodic amorphous cell of about 72 metal atoms, made self-consistent at the one k-point (¼, ¼, ¼). Each run begins with a rough one in PBEsol, which in a charged cell gives a BRMIX warning, as it starts from neutral atoms. Every run is a single point at a structure that r²SCAN relaxed in our DFT code, in a cell that a learned potential had quenched. The O K edge is the absorption of X-rays by one O's 1s electron, in the dipole approximation, as the mean of three polarisations. The cell is made self-consistent, without spin, with a whole 1s electron or half of one taken from that O and from the cell, in the meta-GGA r²SCAN or LAK. With that density held, the empty levels are found at four special k-points. A line's energy is its level, plus the cost in total energy of the whole hole in the same functional, plus one constant for each method, which puts crystalline ZnO's highest peak at 537.6 eV, the median of seven published spectra, which span 1.1 eV. Lines are Gaussians, 1 eV wide at half height, and there are no vibrations or excitations of a second electron. Everything is for 528 to 548 eV. The edge is where the cross-section first reaches 0.25 Mb, the mean energy is weighted by it, and a peak is a maximum that stands out by 3% of the highest. An initial-state shift is the depth of r²SCAN's 1s level with no hole, less the mean in the perfect cell. The O were drawn at random. In, Ga and Zn count as bonded to O within 2.65, 2.35 and 2.5 Å, and to H within 2.45, 2.2 and 2.25, and H to O within 1.3. At three sites in r²SCAN with a whole hole, a 3×3×3 mesh in place of the four k-points changed the cross-section by 1% on average, and moved the edge and peaks by at most 0.1 eV, though a faint peak can come or go. No larger cell was tried, and no second code has repeated a spectrum. Six measured peaks of crystalline β-Ga₂O₃, In₂O₃ and Mg(OH)₂ were compared with our nearest ones. On the scale that we had fixed beforehand, from the highest peaks of ZnO and MgO, r²SCAN's with a whole hole were 1.0 eV off on average, or 30% of the peaks' spacing, which misses our bar of 15%. That matched different peaks of MgO, so after seeing the spectra we set the scale here on ZnO alone. On it the miss is 0.5 eV (15%) with a whole hole in either functional, which is no fresh test. Half a hole does as well on the oxides, but gives no separate first peak in the hydroxide. The heights weren't checked, and we found no measured spectrum of a film like these or of a defect."], "members": [{"member": "cell 1, O 100 (Ga3)", "r²SCAN, whole hole": 538.31, "r²SCAN, half a hole": 538.81, "LAK, whole hole": 538.26}, {"member": "cell 1, O 126 (Ga2Zn)", "r²SCAN, whole hole": 538.72, "r²SCAN, half a hole": 539.18, "LAK, whole hole": 538.69}, {"member": "cell 1, O 133 (Ga2Zn)", "r²SCAN, whole hole": 538.6, "r²SCAN, half a hole": 539.09, "LAK, whole hole": 538.57}, {"member": "cell 1, O 134 (InGa2)", "r²SCAN, whole hole": 538.55, "r²SCAN, half a hole": 539.0, "LAK, whole hole": 538.56}, {"member": "cell 1, O 143 (In2Ga)", "r²SCAN, whole hole": 538.62, "r²SCAN, half a hole": 538.83, "LAK, whole hole": 538.6}, {"member": "cell 1, O 160 (Ga3)", "r²SCAN, whole hole": 539.07, "r²SCAN, half a hole": 539.51, "LAK, whole hole": 539.06}, {"member": "cell 1, O 165 (Ga3Zn)", "r²SCAN, whole hole": 538.38, "r²SCAN, half a hole": 538.77, "LAK, whole hole": 538.34}, {"member": "cell 1, O 82 (Ga2Zn)", "r²SCAN, whole hole": 538.7, "r²SCAN, half a hole": 539.19, "LAK, whole hole": 538.67}, {"member": "cell 2, O 127 (Ga3)", "r²SCAN, whole hole": 539.0, "r²SCAN, half a hole": 539.4, "LAK, whole hole": 538.96}, {"member": "cell 2, O 136 (Ga3)", "r²SCAN, whole hole": 539.06, "r²SCAN, half a hole": 539.53, "LAK, whole hole": 539.06}, {"member": "cell 2, O 159 (Ga3)", "r²SCAN, whole hole": 539.39, "r²SCAN, half a hole": 539.91, "LAK, whole hole": 539.42}, {"member": "cell 2, O 164 (Ga3)", "r²SCAN, whole hole": 538.47, "r²SCAN, half a hole": 538.84, "LAK, whole hole": 538.47}, {"member": "cell 2, O 165 (InGa2)", "r²SCAN, whole hole": 538.49, "r²SCAN, half a hole": 538.79, "LAK, whole hole": 538.48}, {"member": "cell 2, O 166 (Ga3)", "r²SCAN, whole hole": 538.89, "r²SCAN, half a hole": 539.4, "LAK, whole hole": 538.88}, {"member": "cell 2, O 170 (Ga4)", "r²SCAN, whole hole": 539.07, "r²SCAN, half a hole": 539.43, "LAK, whole hole": 539.08}, {"member": "cell 2, O 87 (InGa2)", "r²SCAN, whole hole": 538.63, "r²SCAN, half a hole": 539.07, "LAK, whole hole": 538.62}, {"member": "cell 3, O 112 (InGa2)", "r²SCAN, whole hole": 538.81, "r²SCAN, half a hole": 539.18, "LAK, whole hole": 538.81}, {"member": "cell 3, O 116 (Ga3)", "r²SCAN, whole hole": 538.91, "r²SCAN, half a hole": 539.41, "LAK, whole hole": 538.94}, {"member": "cell 3, O 124 (InGa2Zn)", "r²SCAN, whole hole": 538.47, "r²SCAN, half a hole": 538.86, "LAK, whole hole": 538.44}, {"member": "cell 3, O 160 (Ga2Zn)", "r²SCAN, whole hole": 538.9, "r²SCAN, half a hole": 539.36, "LAK, whole hole": 538.86}, {"member": "cell 3, O 172 (InGa2)", "r²SCAN, whole hole": 538.66, "r²SCAN, half a hole": 539.09, "LAK, whole hole": 538.64}, {"member": "cell 3, O 173 (Ga3)", "r²SCAN, whole hole": 538.75, "r²SCAN, half a hole": 539.28, "LAK, whole hole": 538.75}, {"member": "cell 3, O 74 (InGaZn)", "r²SCAN, whole hole": 538.78, "r²SCAN, half a hole": 539.18, "LAK, whole hole": 538.72}, {"member": "cell 3, O 87 (InGaZn2)", "r²SCAN, whole hole": 538.85, "r²SCAN, half a hole": 539.15, "LAK, whole hole": 538.81}, {"member": "cell 4, O 114 (InGaZn)", "r²SCAN, whole hole": 538.81, "r²SCAN, half a hole": 539.12, "LAK, whole hole": 538.75}, {"member": "cell 4, O 129 (Ga2Zn)", "r²SCAN, whole hole": 538.89, "r²SCAN, half a hole": 539.29, "LAK, whole hole": 538.85}, {"member": "cell 4, O 130 (InGaZn)", "r²SCAN, whole hole": 538.59, "r²SCAN, half a hole": 538.92, "LAK, whole hole": 538.56}, {"member": "cell 4, O 142 (InGaZn)", "r²SCAN, whole hole": 538.33, "r²SCAN, half a hole": 538.77, "LAK, whole hole": 538.27}, {"member": "cell 4, O 143 (InGa2)", "r²SCAN, whole hole": 538.95, "r²SCAN, half a hole": 539.34, "LAK, whole hole": 538.94}, {"member": "cell 4, O 148 (Ga2Zn)", "r²SCAN, whole hole": 538.63, "r²SCAN, half a hole": 539.05, "LAK, whole hole": 538.62}, {"member": "cell 4, O 75 (Ga3)", "r²SCAN, whole hole": 539.03, "r²SCAN, half a hole": 539.47, "LAK, whole hole": 538.97}, {"member": "cell 4, O 86 (InZn3)", "r²SCAN, whole hole": 538.79, "r²SCAN, half a hole": 539.03, "LAK, whole hole": 538.74}, {"member": "cell 5, O 108 (Ga2Zn)", "r²SCAN, whole hole": 538.18, "r²SCAN, half a hole": 538.62, "LAK, whole hole": 538.1}, {"member": "cell 5, O 114 (InGa2)", "r²SCAN, whole hole": 538.83, "r²SCAN, half a hole": 539.21, "LAK, whole hole": 538.86}, {"member": "cell 5, O 117 (In2Zn)", "r²SCAN, whole hole": 538.45, "r²SCAN, half a hole": 538.62, "LAK, whole hole": 538.4}, {"member": "cell 5, O 144 (GaZn2)", "r²SCAN, whole hole": 538.58, "r²SCAN, half a hole": 539.0, "LAK, whole hole": 538.5}, {"member": "cell 5, O 171 (InGa2Zn)", "r²SCAN, whole hole": 538.36, "r²SCAN, half a hole": 538.75, "LAK, whole hole": 538.35}, {"member": "cell 5, O 73 (InGa2Zn)", "r²SCAN, whole hole": 538.93, "r²SCAN, half a hole": 539.34, "LAK, whole hole": 538.9}, {"member": "cell 5, O 82 (InGa3)", "r²SCAN, whole hole": 538.86, "r²SCAN, half a hole": 539.23, "LAK, whole hole": 538.84}, {"member": "cell 5, O 93 (InGa2)", "r²SCAN, whole hole": 538.56, "r²SCAN, half a hole": 538.83, "LAK, whole hole": 538.52}, {"member": "cell 6, O 115 (Ga2)", "r²SCAN, whole hole": 538.2, "r²SCAN, half a hole": 538.6, "LAK, whole hole": 538.14}, {"member": "cell 6, O 117 (Ga3)", "r²SCAN, whole hole": 538.65, "r²SCAN, half a hole": 538.99, "LAK, whole hole": 538.6}, {"member": "cell 6, O 142 (InGa2)", "r²SCAN, whole hole": 538.48, "r²SCAN, half a hole": 538.95, "LAK, whole hole": 538.43}, {"member": "cell 6, O 145 (Ga3)", "r²SCAN, whole hole": 538.87, "r²SCAN, half a hole": 539.38, "LAK, whole hole": 538.82}, {"member": "cell 6, O 163 (Ga2Zn)", "r²SCAN, whole hole": 538.89, "r²SCAN, half a hole": 539.31, "LAK, whole hole": 538.85}, {"member": "cell 6, O 74 (Ga2Zn)", "r²SCAN, whole hole": 538.76, "r²SCAN, half a hole": 539.24, "LAK, whole hole": 538.72}, {"member": "cell 6, O 91 (InGa2)", "r²SCAN, whole hole": 538.58, "r²SCAN, half a hole": 538.89, "LAK, whole hole": 538.55}, {"member": "cell 6, O 92 (Ga2Zn)", "r²SCAN, whole hole": 538.99, "r²SCAN, half a hole": 539.47, "LAK, whole hole": 538.96}, {"member": "cell 7, O 101 (Ga2Zn)", "r²SCAN, whole hole": 538.6, "r²SCAN, half a hole": 539.05, "LAK, whole hole": 538.57}, {"member": "cell 7, O 122 (InGa2)", "r²SCAN, whole hole": 538.67, "r²SCAN, half a hole": 539.0, "LAK, whole hole": 538.63}, {"member": "cell 7, O 127 (Ga3)", "r²SCAN, whole hole": 538.87, "r²SCAN, half a hole": 539.42, "LAK, whole hole": 538.84}, {"member": "cell 7, O 137 (In2Ga)", "r²SCAN, whole hole": 538.53, "r²SCAN, half a hole": 538.75, "LAK, whole hole": 538.5}, {"member": "cell 7, O 150 (Ga3Zn)", "r²SCAN, whole hole": 538.99, "r²SCAN, half a hole": 539.51, "LAK, whole hole": 539.02}, {"member": "cell 7, O 165 (InGa2)", "r²SCAN, whole hole": 538.71, "r²SCAN, half a hole": 539.11, "LAK, whole hole": 538.66}, {"member": "cell 7, O 78 (InGa2)", "r²SCAN, whole hole": 538.73, "r²SCAN, half a hole": 539.11, "LAK, whole hole": 538.71}, {"member": "cell 7, O 80 (In2GaZn)", "r²SCAN, whole hole": 538.55, "r²SCAN, half a hole": 538.92, "LAK, whole hole": 538.53}, {"member": "cell 8, O 106 (InGa2)", "r²SCAN, whole hole": 538.72, "r²SCAN, half a hole": 539.07, "LAK, whole hole": 538.7}, {"member": "cell 8, O 137 (GaZn3)", "r²SCAN, whole hole": 538.4, "r²SCAN, half a hole": 538.81, "LAK, whole hole": 538.35}, {"member": "cell 8, O 159 (Ga2Zn)", "r²SCAN, whole hole": 538.8, "r²SCAN, half a hole": 539.21, "LAK, whole hole": 538.78}, {"member": "cell 8, O 85 (In2Ga2)", "r²SCAN, whole hole": 538.79, "r²SCAN, half a hole": 539.15, "LAK, whole hole": 538.8}, {"member": "cell 8, O 87 (Ga3Zn)", "r²SCAN, whole hole": 538.84, "r²SCAN, half a hole": 539.31, "LAK, whole hole": 538.85}, {"member": "cell 8, O 92 (Ga2Zn2)", "r²SCAN, whole hole": 538.73, "r²SCAN, half a hole": 539.22, "LAK, whole hole": 538.74}, {"member": "cell 8, O 94 (Ga3)", "r²SCAN, whole hole": 539.09, "r²SCAN, half a hole": 539.6, "LAK, whole hole": 539.06}, {"member": "cell 8, O 98 (InGa2)", "r²SCAN, whole hole": 538.54, "r²SCAN, half a hole": 539.02, "LAK, whole hole": 538.5}], "agreement": {"margin": 0.1, "all methods": {"on_each_member's_sign": {"agree": 64, "disagree": 0}, "on_each_pair's_order": {"agree": 1358, "disagree": 3, "too_close_to_tell": 655}}, "r²SCAN, half a hole against r²SCAN, whole hole": {"on_each_member's_sign": {"agree": 64, "disagree": 0}, "on_each_pair's_order": {"agree": 1385, "disagree": 3, "too_close_to_tell": 628}, "mean_difference": 0.408, "mean_absolute_difference_as_percent_of_the_mean_size": 0.1, "mean_absolute_difference_in_changes_between_members_as_percent_of_their_mean_size": 34.4}, "LAK, whole hole against r²SCAN, whole hole": {"on_each_member's_sign": {"agree": 64, "disagree": 0}, "on_each_pair's_order": {"agree": 1479, "disagree": 0, "too_close_to_tell": 537}, "mean_difference": -0.0259, "mean_absolute_difference_as_percent_of_the_mean_size": 0.0, "mean_absolute_difference_in_changes_between_members_as_percent_of_their_mean_size": 10.9}}}]}